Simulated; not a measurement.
{"series": "Wet etching of Si(OH)₃–OSiH₃, with 2 further water molecules", "what_changes": "the etchant", "about": "These values are gathered from the members' own records, and the series may have further members that aren't given here. A pair of members is compared in the methods that have both. The methods disagree on it if two put it in opposite orders, each by more than any stated margin, and it's otherwise too close to tell if one is within that margin. Signs are counted likewise. A percentage is null where the mean size is within the margin. Agreement between methods doesn't show that they're right.", "quantities": [{"quantity": "the free-energy barrier at 25 °C, in kJ/mol, as the largest rise from the separate reactants, their complex or an intermediate", "methods_and_checks": ["Each cluster is a free molecule, whose name gives the bond that breaks after a dash, or as atoms 1 and 2 of its SMILES, and one step's rate isn't a film's etch rate. The functionals' values are def2-TZVPD single points by PySCF 2.15.1, in SMD water unless another continuum is named, on B3LYP-D4's structures, which a learned potential proposed, and with B3LYP-D4's vibrations. Any CCSD(T) is Psi4 1.11's DLPNO, with MP2's correction to the basis limit and ωB97M-V's solvation. The separate reactants are the cluster alone, and the etchant with its waters, each at 1 mol/L but for water, which is pure. Every method's barrier is along the path whose top is the lowest found by ωB97M-V, though it may start from a minimum beside that path, and every method's highest free energy is on that same path, which needn't be the lowest by the other methods. These calculations missed their check against measurements. ωB97M-V's barriers are 13 kJ/mol (17%) off on average for molecules in water, and order 49 of 53 clearly different pairs rightly, but its differences are about as far off as the measured ones are large. Against films' etch rates it's 27 kJ/mol (30%) off for Si, Ge and their compounds, and 44 (54%) too low for metals' oxides. It orders only 24 of 35 clear pairs of films rightly, and wrongly makes nitride faster than silica in dilute HF, and Ge slower than Si in H₂O₂.", {"for": ["OH⁻", "H₃O⁺ (hydrolysis)"], "about": "Water's own path also runs in such a bath, so a barrier above water's doesn't mean that this etchant slows the step."}, {"for": ["H₃O⁺ (hydrolysis)"], "about": "H₃O⁺ has to stay beside the bond, and one of its own few waters attacks, so its barrier is probably higher than in a bath. "}], "members": [{"member": "water", "note": "Associative.", "ωB97M-V": 95.1, "PBE0-D3(BJ)": 88.5, "r²SCAN-D4": 78.2, "LC-ωPBE-D3(BJ)": 93.8, "CCSD(T)": 107.0, "ωB97M-V in C-PCM": 105.2}, {"member": "OH⁻", "note": "Associative.", "ωB97M-V": 49.3, "PBE0-D3(BJ)": 56.4, "r²SCAN-D4": 49.7, "LC-ωPBE-D3(BJ)": 53.6, "CCSD(T)": 52.9, "ωB97M-V in C-PCM": 44.2}, {"member": "H₃O⁺ (hydrolysis)", "note": "Associative.", "PBE0-D3(BJ)": 82.0, "r²SCAN-D4": 79.3, "LC-ωPBE-D3(BJ)": 82.0, "CCSD(T)": 85.8, "ωB97M-V in C-PCM": 75.4}, {"member": "HF", "note": "Associative.", "ωB97M-V": 62.0, "PBE0-D3(BJ)": 63.3, "r²SCAN-D4": 52.0, "LC-ωPBE-D3(BJ)": 67.0, "CCSD(T)": 72.3, "ωB97M-V in C-PCM": 72.8}, {"member": "F⁻", "note": "Associative.", "ωB97M-V": 44.5, "PBE0-D3(BJ)": 51.3, "r²SCAN-D4": 45.9, "LC-ωPBE-D3(BJ)": 51.3, "CCSD(T)": 42.9, "ωB97M-V in C-PCM": 49.3}, {"member": "HF₂⁻", "note": "Associative.", "ωB97M-V": 50.0, "PBE0-D3(BJ)": 55.2, "r²SCAN-D4": 46.8, "LC-ωPBE-D3(BJ)": 59.8, "CCSD(T)": 55.7, "ωB97M-V in C-PCM": 47.9}, {"member": "H₃PO₄", "note": "Associative. Its record lists a doubt.", "ωB97M-V": 68.8, "PBE0-D3(BJ)": 65.8, "r²SCAN-D4": 64.0, "LC-ωPBE-D3(BJ)": 66.3, "ωB97M-V in C-PCM": 76.0}]}, {"quantity": "the path's highest free energy above the separate reactants at 25 °C, in kJ/mol", "methods_and_checks": ["Each cluster is a free molecule, whose name gives the bond that breaks after a dash, or as atoms 1 and 2 of its SMILES, and one step's rate isn't a film's etch rate. The functionals' values are def2-TZVPD single points by PySCF 2.15.1, in SMD water unless another continuum is named, on B3LYP-D4's structures, which a learned potential proposed, and with B3LYP-D4's vibrations. Any CCSD(T) is Psi4 1.11's DLPNO, with MP2's correction to the basis limit and ωB97M-V's solvation. The separate reactants are the cluster alone, and the etchant with its waters, each at 1 mol/L but for water, which is pure. Every method's barrier is along the path whose top is the lowest found by ωB97M-V, though it may start from a minimum beside that path, and every method's highest free energy is on that same path, which needn't be the lowest by the other methods. These calculations missed their check against measurements. ωB97M-V's barriers are 13 kJ/mol (17%) off on average for molecules in water, and order 49 of 53 clearly different pairs rightly, but its differences are about as far off as the measured ones are large. Against films' etch rates it's 27 kJ/mol (30%) off for Si, Ge and their compounds, and 44 (54%) too low for metals' oxides. It orders only 24 of 35 clear pairs of films rightly, and wrongly makes nitride faster than silica in dilute HF, and Ge slower than Si in H₂O₂.", {"for": ["OH⁻", "H₃O⁺ (hydrolysis)"], "about": "Water's own path also runs in such a bath, so a barrier above water's doesn't mean that this etchant slows the step."}, {"for": ["H₃O⁺ (hydrolysis)"], "about": "H₃O⁺ has to stay beside the bond, and one of its own few waters attacks, so its barrier is probably higher than in a bath. "}], "members": [{"member": "water", "ωB97M-V": 95.1, "PBE0-D3(BJ)": 88.5, "r²SCAN-D4": 78.2, "LC-ωPBE-D3(BJ)": 93.8, "CCSD(T)": 107.0, "ωB97M-V in C-PCM": 105.2}, {"member": "OH⁻", "ωB97M-V": 23.9, "PBE0-D3(BJ)": 28.9, "r²SCAN-D4": 21.1, "LC-ωPBE-D3(BJ)": 31.2, "CCSD(T)": 27.7, "ωB97M-V in C-PCM": 14.4}, {"member": "H₃O⁺ (hydrolysis)", "PBE0-D3(BJ)": 82.0, "r²SCAN-D4": 79.3, "LC-ωPBE-D3(BJ)": 82.0, "CCSD(T)": 85.8, "ωB97M-V in C-PCM": 75.4}, {"member": "HF", "ωB97M-V": 62.0, "PBE0-D3(BJ)": 63.3, "r²SCAN-D4": 52.0, "LC-ωPBE-D3(BJ)": 67.0, "CCSD(T)": 72.3, "ωB97M-V in C-PCM": 72.8}, {"member": "F⁻", "ωB97M-V": 41.1, "PBE0-D3(BJ)": 44.1, "r²SCAN-D4": 32.8, "LC-ωPBE-D3(BJ)": 51.3, "CCSD(T)": 41.6, "ωB97M-V in C-PCM": 40.3}, {"member": "HF₂⁻", "ωB97M-V": 50.0, "PBE0-D3(BJ)": 55.2, "r²SCAN-D4": 46.8, "LC-ωPBE-D3(BJ)": 59.8, "CCSD(T)": 55.7, "ωB97M-V in C-PCM": 47.9}, {"member": "H₃PO₄", "ωB97M-V": 68.8, "PBE0-D3(BJ)": 65.8, "r²SCAN-D4": 64.0, "LC-ωPBE-D3(BJ)": 66.3, "ωB97M-V in C-PCM": 76.0}]}, {"quantity": "the free energy of the whole reaction with the neutral reagent, between separate molecules with no explicit water at 25 °C, in kJ/mol", "methods_and_checks": ["Each cluster is a free molecule, whose name gives the bond that breaks after a dash, or as atoms 1 and 2 of its SMILES, and one step's rate isn't a film's etch rate. The functionals' values are def2-TZVPD single points by PySCF 2.15.1, in SMD water unless another continuum is named, on B3LYP-D4's structures, which a learned potential proposed, and with B3LYP-D4's vibrations. Any CCSD(T) is Psi4 1.11's DLPNO, with MP2's correction to the basis limit and ωB97M-V's solvation. The separate reactants are the cluster alone, and the etchant with its waters, each at 1 mol/L but for water, which is pure.", "Against eight measured equilibria, ωB97M-V's net reactions are 28 kJ/mol (109%) too favourable for the four in which HF replaces a borate's OH, and 6 (47%) off on average for the rest.", {"for": ["HF"], "about": "Against the NBS tables (Wagman et al., J. Phys. Chem. Ref. Data 11, Suppl. 2, 1982), ωB97M-V in SMD hydrates a lone HF 14 kJ/mol (43%) too weakly, and a water 4 kJ/mol (16%) too strongly, which by itself makes the side with HF too high."}], "members": [{"member": "water", "ωB97M-V": 4.7, "PBE0-D3(BJ)": 5.0, "r²SCAN-D4": 3.9, "LC-ωPBE-D3(BJ)": 6.6, "CCSD(T)": 7.1, "ωB97M-V in C-PCM": 5.4}, {"member": "HF", "ωB97M-V": -29.5, "PBE0-D3(BJ)": -27.8, "r²SCAN-D4": -32.4, "LC-ωPBE-D3(BJ)": -26.5, "CCSD(T)": -28.0, "ωB97M-V in C-PCM": -26.4}, {"member": "H₃PO₄", "ωB97M-V": 12.1, "PBE0-D3(BJ)": 12.0, "r²SCAN-D4": 12.3, "LC-ωPBE-D3(BJ)": 12.2, "CCSD(T)": 12.9, "ωB97M-V in C-PCM": 11.0}], "agreement": {"margin": 4.0, "all methods": {"on_each_member's_sign": {"agree": 2, "disagree": 0, "too_close_to_tell": 1}, "on_each_pair's_order": {"agree": 3, "disagree": 0}}, "PBE0-D3(BJ) against ωB97M-V": {"on_each_member's_sign": {"agree": 3, "disagree": 0}, "on_each_pair's_order": {"agree": 3, "disagree": 0}, "mean_difference": 0.633, "mean_absolute_difference_as_percent_of_the_mean_size": 4.5, "mean_absolute_difference_in_changes_between_members_as_percent_of_their_mean_size": 4.3}, "r²SCAN-D4 against ωB97M-V": {"on_each_member's_sign": {"agree": 2, "disagree": 0, "too_close_to_tell": 1}, "on_each_pair's_order": {"agree": 3, "disagree": 0}, "mean_difference": -1.17, "mean_absolute_difference_as_percent_of_the_mean_size": 8.4, "mean_absolute_difference_in_changes_between_members_as_percent_of_their_mean_size": 7.5}, "LC-ωPBE-D3(BJ) against ωB97M-V": {"on_each_member's_sign": {"agree": 3, "disagree": 0}, "on_each_pair's_order": {"agree": 3, "disagree": 0}, "mean_difference": 1.67, "mean_absolute_difference_as_percent_of_the_mean_size": 10.8, "mean_absolute_difference_in_changes_between_members_as_percent_of_their_mean_size": 7.0}, "CCSD(T) against ωB97M-V": {"on_each_member's_sign": {"agree": 3, "disagree": 0}, "on_each_pair's_order": {"agree": 3, "disagree": 0}, "mean_difference": 1.57, "mean_absolute_difference_as_percent_of_the_mean_size": 10.2, "mean_absolute_difference_in_changes_between_members_as_percent_of_their_mean_size": 3.8}, "ωB97M-V in C-PCM against ωB97M-V": {"on_each_member's_sign": {"agree": 3, "disagree": 0}, "on_each_pair's_order": {"agree": 3, "disagree": 0}, "mean_difference": 0.9, "mean_absolute_difference_as_percent_of_the_mean_size": 10.6, "mean_absolute_difference_in_changes_between_members_as_percent_of_their_mean_size": 10.1}}}]}